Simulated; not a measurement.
{"formula": "PbHfO3", "space_group": "Pbam", "property": "refractive index and optical absorption", "method": {"name": "r²SCAN by independent particles, moved to HSE06's gap, without excitons, local fields, phonons or spin–orbit coupling", "program": "dft", "known_error": "In our tests on 54 crystals with direct gaps over 1.2 eV, it missed the refractive index measured below the gap by 3% on average, while Abbe numbers were about a quarter too high, and absorption near the edge was often only half the measured."}, "notes": ["If p, d or f levels of Pb form a band edge, spin–orbit coupling mixes them, which can shrink the spread between polarisations.", "The onsets share the error of HSE06's gap. In our tests on 56 compounds of Tl, Pb or Bi, HSE06 without spin–orbit coupling missed the measured gap by 0.5 eV on average, and was usually too wide.", "The remaining notes are on the crystal's structure and ground state.", "The gap in r²SCAN is typically 20 to 30% too narrow, by our tests.", "With spin–orbit coupling a gap in r²SCAN is usually too narrow, so it needn't be nearer the real one than the gap without."], "caution": "Some of these results are doubtful; see the notes after them.", "values": {"refractive_index_at_long_wavelengths": 2.31, "electronic_permittivity": 5.32, "refractive_index_at_589_nm": 2.38, "refractive_index_at_589_nm_by_polarisation": {"along a": 2.37, "along b": 2.4, "along c": 2.39}, "birefringence_at_long_wavelengths": 0.024, "birefringence_at_589_nm": 0.028, "abbe_number": 23, "onset_of_direct_absorption_at_1_per_μm_eV": 3.88, "onset_above_band_gap_eV": 0.06, "onset_of_direct_absorption_at_10_per_μm_eV": 4.65, "direct_absorption_at_589_nm_per_μm": 0, "efficiency_of_an_ideal_solar_cell_0.5_μm_thick_by_direct_absorption_percent": 0.1}, "structure": {"cell": {"a": 5.87, "b": 11.733, "c": 8.186}, "sites": [["Pb", "4g", 0.2061, 0.1301, 0], ["Pb", "4h", 0.1999, 0.1243, 0.5], ["Hf", "8i", 0.2413, 0.3761, 0.2504], ["O", "4e", 0, 0, 0.2928], ["O", "4f", 0, 0.5, 0.2685], ["O", "4g", 0.2039, 0.9018, 0], ["O", "4h", 0.2273, 0.8465, 0.5], ["O", "8i", 0.0285, 0.2394, 0.2221]], "relaxed_in": "r²SCAN", "starting_structure": "a measured one from the Crystallography Open Database"}, "ground_state": {"method": "r²SCAN", "program": "dft", "energy_above_hull_meV_per_atom": 19, "magnetic_order": "none"}, "notes_on_the_results": {"notes": ["Every transition is moved up by 0.58 eV, which makes the least direct gap 3.82 eV, as in HSE06. That is also its band gap.", "The transition across r²SCAN's least direct gap, at Γ, is allowed: its Kane energy 2|p|²/m is 3.28 eV, as a mean over polarisations (0.00 along a, 0.00 along b and 9.8 along c).", "Some polarisation reaches 1 per μm at 3.82 eV, and at 4.08 eV all of them do, a spread of 0.26 eV. By axis, it is first reached at 4.08 eV along a, 4.08 eV along b and 3.82 eV along c.", "Up to 11 eV, the mean ε₂, smoothed by 0.1 eV, has a peak of 9.4 at 7.4 eV.", "Spin–orbit coupling, which is left out, narrows the least direct gap by 0.30 eV, and may move the onsets by as much.", "The remaining notes are on the crystal's structure and ground state.", "The ground state's band edges weren't searched for again with spin–orbit coupling, so its gap with that may be too wide."]}, "run_times": {"this_property": ["HSE06 single point with band energies (40 atoms, 18 k-points, bands at 5 k-points): 49 s on 32 vCPUs (Intel Xeon).", "r²SCAN single point with independent-particle optics (40 atoms, 36 k-points, 18-point k-mesh for the optics, 392 bands, k·p interpolation between the k-points): 5.5 min on 4 vCPUs (Intel Xeon).", "r²SCAN single point with independent-particle optics (40 atoms, 36 k-points, 1 k-point for the optics, 103 empty bands): 42 s on 16 vCPUs (Intel Xeon).", "Together these used 59 vCPU-minutes."]}}